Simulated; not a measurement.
{"formula": "Th2B2C3", "space_group": "Pnnm", "property": "Seebeck coefficient against doping and temperature", "of": {"carriers": "holes"}, "method": {"name": "Boltzmann equation at a constant relaxation time, on r²SCAN's bands with spin–orbit coupling", "program": "The DFT code and BoltzTraP2 26.3.1", "known_error": "In our tests on six undoped semimetals at 300 K, it had the wrong sign in four, and missed the measured coefficients by 9 to 177 μV/K. In later tests with the DFT code on ScAs and WSi₂, whose bands overlap by over 1 eV, it had the right signs, and missed their small coefficients by up to 7 μV/K. Our only test on a doped crystal whose bands overlap by over 0.1 eV in r²SCAN was Cu₃SbSe₄, which is really a semiconductor, and there it missed measured coefficients by up to 340 μV/K. Our checks add no k-points between the lines that a note describes, so a value can occasionally be off by several times what they show, above all where many bands cross near an edge, as in a supercell."}, "notes": ["Each mass is that of one parabolic band with as many holes and the same conductivity or Seebeck coefficient. Those are of the holes alone, and count the undoped crystal's own among them.", "The values without an axis are for grains of all orientations side by side.", "While one sign of carrier conducts, the coefficient depends on how the relaxation time changes with energy, and not on its length. The second set of values has scattering in proportion to the density of states, which in doped crystals missed measurements by more, nearly always falling short, and sometimes had the wrong sign. Among undoped semimetals it had the measured sign in CoSi, NbP, NbAs, TaAs and ScAs, but on r²SCAN's bands not in Fe₂VAl.", "Doping only moves the Fermi level in the static crystal's bands, which is crude at 10²¹ per cm³. Phonon drag and polarons are left out, and whether the crystal can be so doped or so heated isn't calculated."], "caution": "Some of these results are doubtful; see the notes after them.", "values": {"net_doping_per_cm3": [1e+18, 1e+19, 1e+20, 1e+21], "seebeck_coefficient_microvolt_per_K": {"300 K": [-18, -18, -18, -13], "600 K": [-28, -28, -28, -20], "900 K": [-33, -33, -32, -24]}, "seebeck_coefficient_with_scattering_by_density_of_states_microvolt_per_K": {"300 K": [-15, -15, -16, -24], "600 K": [-27, -27, -27, -26], "900 K": [-33, -33, -33, -31]}, "seebeck_coefficient_by_axis_microvolt_per_K": {"a": {"300 K": [-18, -18, -18, -15], "600 K": [-29, -29, -29, -24], "900 K": [-34, -34, -34, -28]}, "b": {"300 K": [-12, -12, -11, -2], "600 K": [-12, -12, -11, 7], "900 K": [-3, -3, -1, 22]}, "c": {"300 K": [-19, -19, -19, -10], "600 K": [-30, -30, -29, -18], "900 K": [-37, -37, -37, -27]}}, "conductivity_over_relaxation_time_1e18_per_ohm_m_s": {"300 K": [170, 170, 170, 140], "600 K": [170, 170, 170, 150], "900 K": [180, 180, 180, 160]}, "conductivity_over_relaxation_time_by_axis_1e18_per_ohm_m_s": {"a": {"300 K": [340, 340, 330, 280], "600 K": [340, 340, 340, 300], "900 K": [350, 350, 350, 310]}, "b": {"300 K": [36, 36, 36, 33], "600 K": [38, 38, 37, 36], "900 K": [40, 40, 40, 41]}, "c": {"300 K": [140, 130, 130, 110], "600 K": [140, 140, 140, 120], "900 K": [150, 150, 140, 130]}}, "undoped_seebeck_coefficient_microvolt_per_K": {"300 K": -18, "600 K": -28, "900 K": -33}, "undoped_seebeck_coefficient_with_scattering_by_density_of_states_microvolt_per_K": {"300 K": -15, "600 K": -27, "900 K": -33}, "undoped_seebeck_coefficient_by_axis_microvolt_per_K": {"a": {"300 K": -18, "600 K": -29, "900 K": -34}, "b": {"300 K": -12, "600 K": -12, "900 K": -3}, "c": {"300 K": -19, "600 K": -30, "900 K": -37}}, "undoped_conductivity_over_relaxation_time_1e18_per_ohm_m_s": {"300 K": 170, "600 K": 170, "900 K": 180}, "undoped_conductivity_over_relaxation_time_by_axis_1e18_per_ohm_m_s": {"a": {"300 K": 340, "600 K": 340, "900 K": 350}, "b": {"300 K": 36, "600 K": 38, "900 K": 40}, "c": {"300 K": 140, "600 K": 140, "900 K": 150}}, "undoped_carriers_of_each_sign_per_cm3": {"300 K": 1.4e+21, "600 K": 1.5e+21, "900 K": 1.6e+21}, "fermi_level_below_the_valence_band_top_eV": {"300 K": [0.5, 0.5, 0.51, 0.58], "600 K": [0.5, 0.5, 0.51, 0.58], "900 K": [0.5, 0.5, 0.51, 0.57]}, "conductivity_mass_in_electron_masses": {"300 K": [0.78, 0.78, 0.79, 0.8], "600 K": [0.77, 0.77, 0.77, 0.78], "900 K": [0.76, 0.77, 0.77, 0.79]}, "seebeck_mass_in_electron_masses": {"300 K": [0.75, 0.75, 0.8, 1.7], "600 K": [1.0, 1.0, 1.1, 1.5], "900 K": [1.1, 1.1, 1.2, 1.4]}, "overlap_of_these_bands_eV": 0.97}, "structure": {"cell": {"a": 3.997, "b": 13.129, "c": 3.66}, "sites": [["Th", "4g", 0.3571, 0.3562, 0], ["B", "4g", 0.3311, 0.0515, 0], ["C", "2a", 0, 0, 0], ["C", "4g", 0.3915, 0.1666, 0]], "relaxed_in": "r²SCAN", "starting_structure": "a calculated one from the Open Quantum Materials Database"}, "ground_state": {"method": "r²SCAN", "program": "dft", "energy_above_hull_meV_per_atom": 0, "magnetic_order": "none"}, "notes_on_the_results": {"notes": ["The undoped crystal's own electrons and holes change the coefficient by 10 μV/K or more up to 10²¹ per cm³ at 300 K, up to 10²¹ at 600 K and up to 10²¹ at 900 K, and the second set's often at heavier doping and lower temperature too. Those values, of which some even have their sign reversed, hang on the overlap, and on giving electrons and holes the same relaxation time. r²SCAN can close a real gap. HSE06 gives these bands no gap.", "The bands have an overlap of 0.97 eV, against an overlap of 0.97 eV without spin–orbit coupling. A narrow gap or an overlap can change much with the method, and these results with it. r²SCAN puts empty f bands too low and filled ones too high, so these results would be unreliable if the narrow f bands of Th lay near a band edge, which this calculation doesn't tell.", "The sums count the calculated bands' states within 1.2 eV of the band edges, with BoltzTraP2's limit on the Fermi function's argument (fd._FD_XMAX) set to 60. For the second set, our script finds the mean squared velocity at each energy in bins of 0.005 meV, on up to eight randomly shifted k-meshes.", "BoltzTraP2 interpolated the bands from 2,345 k-points that symmetry leaves distinct, and misses further points in and around the overlap by about 3 meV. The crystal's lattice planes lie up to 13.1 Å apart, so each k-point near a band edge was put on a line of 16 across the zone, at right angles to those planes. As a check, the sums were repeated with lines of half as many, and with a Fourier series that is smoother from one line to the next, and on a coarser mesh of the interpolated bands, each time with other random shifts. That changes the given tables of Seebeck coefficients and conductivities by 5% or less, with a coefficient's size taken as at least 86 μV/K and at most 500.", "If the real crystal has a gap, even HSE06 may leave it too narrow or closed, since the structure was relaxed without one, which can move the bonds that set it.", "The undoped values hang on the overlap, and the coefficient above all on the assumption that electrons and holes have the same relaxation time.", "No doping that was calculated gives the coefficient the carriers' own sign, so they have no power factor."]}, "run_times": {"this_property": ["r²SCAN+SOC single point with band energies, 4 runs (14 atoms, 288 k-points): from 51 s (bands at 268 k-points) to 88 s (bands at 281 k-points) on 16 vCPUs (Intel Xeon), summing to 4.5 min.", "r²SCAN+SOC single point with band energies, 7 runs (14 atoms, 288 k-points): from 98 s (bands at 219 k-points) to 3.2 min (bands at 220 k-points) on 16 vCPUs (Intel Xeon), summing to 15 min.", "BoltzTraP2, band interpolation and Boltzmann transport, 4 runs (14 atoms, 14 bands): from 70 s to 2.2 min (both of those: 2,345 irreducible k-points) on 4 vCPUs (AMD EPYC), summing to 6.5 min.", "Together these used 5.7 vCPU-hours."]}}